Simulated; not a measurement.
{"formula": "C16H15ClN2OS", "space_group": "P-1", "property": "band gap", "method": {"name": "HSE06, without phonons or spin–orbit coupling, but for the values that name the coupling", "program": "dft", "known_error": ""}, "notes": ["Coordinates of k are in the reciprocal axes of the conventional cell."], "structure": {"cell": {"a": 8.015, "b": 8.974, "c": 10.453, "alpha": 93.72, "beta": 93.21, "gamma": 100.23}, "sites": [["C", "2i", 0.0118, 0.3002, 0.0123], ["C", "2i", 0.0499, 0.0658, 0.8309], ["C", "2i", 0.0719, 0.9414, 0.7347], ["C", "2i", 0.1104, 0.9156, 0.1315], ["C", "2i", 0.1191, 0.4052, 0.6635], ["C", "2i", 0.1245, 0.3765, 0.5316], ["C", "2i", 0.1305, 0.8001, 0.0414], ["C", "2i", 0.172, 0.2849, 0.9751], ["C", "2i", 0.1929, 0.1695, 0.8849], ["C", "2i", 0.2272, 0.528, 0.7282], ["C", "2i", 0.2397, 0.4726, 0.4661], ["C", "2i", 0.3299, 0.0205, 0.3006], ["C", "2i", 0.3408, 0.6249, 0.6611], ["C", "2i", 0.3489, 0.5959, 0.5289], ["C", "2i", 0.3668, 0.1569, 0.8444], ["C", "2i", 0.4568, 0.7523, 0.7352], ["H", "2i", -0.0014, 0.3904, 0.0828], ["H", "2i", 0.0425, 0.145, 0.281], ["H", "2i", 0.0281, 0.331, 0.7142], ["H", "2i", 0.0393, 0.2813, 0.4807], ["H", "2i", 0.1033, 0.9863, 0.6423], ["H", "2i", 0.1758, 0.8862, 0.7673], ["H", "2i", 0.2263, 0.5501, 0.8311], ["H", "2i", 0.2569, 0.79, 0.0141], ["H", "2i", 0.2837, 0.3637, 0.0162], ["H", "2i", 0.3216, 0.0953, 0.1243], ["H", "2i", 0.3704, 0.151, 0.7397], ["H", "2i", 0.4058, 0.0533, 0.876], ["H", "2i", 0.4397, 0.665, 0.4745], ["H", "2i", 0.461, 0.2535, 0.8851], ["H", "2i", 0.4764, 0.8751, 0.5741], ["O", "2i", 0.4857, 0.7545, 0.8522], ["N", "2i", 0.2596, 0.0189, 0.1818], ["N", "2i", 0.4691, 0.1334, 0.3365], ["S", "2i", 0.2586, 0.8986, 0.4084], ["Cl", "2i", 0.248, 0.4396, 0.3014]], "relaxed_in": "r²SCAN+rVV10", "starting_structure": "a measured one from the Crystallography Open Database"}, "values": {"band_gap_eV": 3.44, "gap_type": "direct", "valence_top_at": "zone-boundary point k = (−0.5, 0.5, 0.5)", "conduction_bottom_at": "zone-boundary point k = (−0.5, 0.5, 0.5)", "least_direct_gap_eV": 3.44, "band_gap_with_spin_orbit_eV": 3.44}, "ground_state": {"method": "r²SCAN+rVV10", "program": "dft", "energy_above_hull_meV_per_atom": 199, "band_gap_eV": 2.6, "magnetic_order": "none"}, "notes_on_the_results": {"notes": ["The conduction bands are as low at the zone-boundary point k = (0.5, −0.5, 0), to within 0.01 eV.", "Spin–orbit coupling doesn't change the gap in r²SCAN on this structure, and so is taken not to change HSE06's.", "The remaining notes are on the crystal's structure and ground state.", "Its volume ends 6% smaller than in the measured structure from which it began. The calculation leaves out thermal and zero-point expansion."]}, "run_times": {"this_property": ["HSE06 single point with band energies (72 atoms, 12 k-points, bands at 6 k-points): 48 s on 32 vCPUs (Intel Xeon).", "r²SCAN single point, 2 runs (72 atoms): 8 s (18 k-points) and 17 s (60 k-points) on 16 vCPUs (AMD EPYC).", "r²SCAN single point with band energies, 3 runs (72 atoms, 18 k-points): from 11 s (bands at 15 k-points) to 35 s (bands at 52 k-points) on 16 vCPUs, summing to 68 s.", "r²SCAN+SOC single point with band energies (72 atoms, 18 k-points, with a search for the band edges over many further k-points): 26 s on 16 vCPUs (AMD EPYC).", "Together these used 57 vCPU-minutes.", "Of these, the runs added for a study of the band edges with spin–orbit coupling (methods run: r²SCAN, r²SCAN+SOC) used 32 vCPU-minutes.", "A calculation may also rest on runs that weren't added for it."]}}